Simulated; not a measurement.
{"formula": "V3Al", "space_group": "Pm-3n", "property": "core-level shift in X-ray photoemission", "of": {"line": "Al 2p", "reference": "aluminium, in space group 225"}, "method": {"name": "r²SCAN without spin–orbit coupling, with a core electron lifted to the Fermi level on one atom in a supercell of 32 atoms, and the valence electrons relaxed (ΔSCF). Our own script subtracts the reference crystal's result", "program": "VASP 6.6.1", "known_error": "Our only tests on magnets were ten lines of Fe, Co, Ni, NiO, Co₃Sn₂S₂, CuBi₂O₄ and VN (to which r²SCAN gives moments), of which divalent Cu's lay 1.5 eV below the measured one, and the others from 0.7 below to 0.4 above, while in ionic oxides without moments most lines were about 1 eV too high."}, "notes": ["The spins were started in the crystal's antiferromagnetic order. The reference, aluminium, is calculated with no moments allowed, so any shift includes what the moments themselves do.", "A positive shift is a higher binding energy than the reference's. The initial-state part is from the level's depth in the ground state, and the screening part is positive where the hole is screened less well than in the reference. Satellites, vibrations and surfaces are left out.", "The level's depth is from the crystal's own cell, and the screening part from two runs of the supercell with the same settings, with the hole and without. There the hole's atom is a species of its own, and the others may have softer PAW files.", "The reference was calculated at its measured structure.", "The remaining notes are on the crystal's structure and ground state.", "A real form can lie above another if it is made at high pressure or temperature. DFT can also misrank two forms, as r²SCAN puts rutile above anatase, and hcp Co above bcc.", "r²SCAN can give a metal moments that are too large, or that the real one lacks, and can choose the wrong order."], "caution": "The crystal's structure or ground state is in some doubt; see the notes after the results.", "values": {"binding_energy_from_the_fermi_level_eV": 70.96, "binding_energy_shift_eV": -1.74, "initial_state_part_eV": -2.01, "screening_part_eV": 0.27, "counted_from": "the Fermi level", "reference_counted_from": "the Fermi level"}, "structure": {"cell": {"a": 4.843}, "sites": [["V", "6c", 0.25, 0, 0.5], ["Al", "2a", 0, 0, 0]], "relaxed_in": "r²SCAN", "starting_structure": "a calculated one from the Materials Project"}, "ground_state": {"method": "r²SCAN", "program": "our DFT code", "energy_above_hull_meV_per_atom": 96, "magnetic_order": "antiferromagnetic"}, "notes_on_the_results": {"notes": ["The remaining notes are on the crystal's structure and ground state.", "The crystal lies 96 meV per atom above another structure of this formula, one from our own calculations in space group Fm-3m.", "In its magnetic order, a distortion strains the crystal by up to 0.9% and shifts atoms by up to 0.06 Å, which is averaged out in the structure that is given."]}, "run_times": {"this_property": ["VASP, r²SCAN ground state with its core levels, 2 runs: 12 s (1 atom, 23×23×23 k-mesh) and 8.0 min (8 atoms, 864 k-points, spin-polarised) on 16 vCPUs (AMD EPYC).", "VASP, r²SCAN ΔSCF core-level binding energy from a ground state and a core-hole run, 2 runs (4×4×4 k-mesh): 77 s (27 atoms) and 15 min (32 atoms, spin-polarised) on 16 vCPUs (AMD EPYC).", "Together these used 6.5 vCPU-hours.", "Its runs, timed or not, include those on its reference."]}}